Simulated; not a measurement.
{"formula": "Ba2La2MnW2O12", "space_group": "R-3m", "property": "magnetic ordering temperature, exchange couplings and magnons", "method": {"name": "r²SCAN+U (U = 1.7 eV on Mn and 3 eV on W) fit to collinear orders' energies, with a classical Monte Carlo", "program": "The DFT code and UppASD 6.0.2", "known_error": "On oxides and fluorides with a U it was mostly too low, and came within a quarter of the measured ordering temperature for 7 of 9 in our first test but only 1 of 11 in a second, where it gave 0.1 to 2 times the measured one, and it was far too high for a ferromagnetic iodide."}, "notes": ["These values belong to the calculated collinear order, which may well not be the real one, and another order would have others.", "The couplings are from the energies of collinear orders, with the relaxed crystal held. 6 runs were made, in cells of up to 38 atoms. The k-meshes have 16 points.", "The model leaves out anisotropy, which can hold a collinear order against a small gain.", "The Curie–Weiss temperature is much rougher than an ordering temperature, and can have the wrong sign where couplings compete.", "A coupling's neighbours are the number of such pairs that an atom of its first site has, on average.", "With the same couplings, quantum spins S would have mean-field and Curie–Weiss temperatures (S + 1)/S times as large as these classical ones.", "With a U the couplings and magnons may still be too strong. Classical spins order too low, which can hide that in the temperature.", "The values leave out spin–orbit coupling.", "The remaining notes are on the crystal's structure and ground state.", "In our tests on oxides of divalent Mn or Ni, the gap in r²SCAN with a U was mostly too narrow, by up to 1.8 eV.", "r²SCAN+U can choose the wrong magnetic order, or give one to a crystal that really has none."], "caution": "Some of these results are doubtful; see the notes after them.", "structure": {"cell": {"a": 5.72, "c": 27.397}, "sites": [["Ba", "6c", 0, 0, 0.1335], ["La", "6c", 0, 0, 0.2942], ["Mn", "3a", 0, 0, 0], ["W", "6c", 0, 0, 0.4202], ["O", "18h", 0.1517, 0.8483, 0.6277], ["O", "18h", 0.1656, 0.8344, 0.4513]], "relaxed_in": "r²SCAN+U (U = 1.7 eV on Mn and 3 eV on W)", "starting_structure": "a calculated one from the Materials Project"}, "values": {"neel_temperature_K": null, "mean_field_temperature_K": null, "curie_weiss_temperature_K": -22, "model_keeps_the_order": false, "magnon_bandwidth_meV": null, "mean_spins_with_what_they_induce_μB": {"Mn": 5.0}, "chief_couplings": [{"pair": "Mn–Mn", "distance_Å": 5.72, "neighbours": 6, "spins": "67% opposed", "J_meV": -0.96}]}, "ground_state": {"method": "r²SCAN+U", "program": "dft", "energy_above_hull_meV_per_atom": 41, "magnetic_order": "antiferromagnetic"}, "notes_on_the_results": {"notes": ["They are fitted to E = −Σ J e·e over pairs of unit vectors, so a positive J favours parallel spins. There are 2 couplings, out to 9.7 Å, which take in those of longer bonds. Of the couplings, 1 is too small to tell from none, and taken as none. The fit misses the energies by 0.01 meV per spin, where those energies span 3.9 meV per spin.", "All of one atom's couplings add up to: Mn +1.92 meV. In such a sum each counts as positive where it favours this order. In the model, parallel spins lie 3.8 meV per spin above this order, with the structure held.", "Cooled in UppASD, the model ends in a spiral or canted state, 0.48 meV per spin below this order. That gain is 33.3% of the cooled state's energy. In that state the Mn–Mn pairs at 5.72 Å that are parallel in this order have a mean cosine of −0.50, and the Mn–Mn pairs at 5.72 Å that are opposed in this order have a mean cosine of −0.50.", "In a classical Monte Carlo (UppASD) the cooled state orders at 3.4 K, against 11 K in mean field. Since that state isn't the collinear order that was calculated, neither of its temperatures is given as a value. Its layers or chains are hardly coupled, or their couplings cancel, and a lone layer or chain of such spins never quite orders. So the Monte Carlo's figure is only an estimate: the temperature at which the order spreads across the finite sample that was simulated, or across one of its layers. Whether and where the real crystal orders would depend on its anisotropy and on quantum fluctuations, which are left out."]}, "run_times": {"this_property": ["r²SCAN+U single point, 4 runs (38 atoms, 16 k-points, spin-polarised): 30 to 46 s each on 16 vCPUs, summing to 2.5 min.", "r²SCAN+U single point, 2 runs (38 atoms, 16 k-points, spin-polarised): 29 to 32 s each on 4 vCPUs (AMD EPYC).", "UppASD, classical Heisenberg Monte Carlo temperature scan with the model's ground state (2 spins and 6 couplings per cell, supercells of some thousands of spins): 63 s on 16 vCPUs (AMD EPYC).", "Together these used 61 vCPU-minutes."]}}